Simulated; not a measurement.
{"material": "amorphous B₀.₇Si₀.₃O₁.₆₅ on 4H-SiC", "family": "amorphous insulators on GaN and silicon carbide", "design": {"channel": "4H-SiC", "host": "B", "guest": "Si", "share": 0.3, "nitrogen": 0}, "what": "one cell of amorphous B₀.₇Si₀.₃O₁.₆₅", "formula": "B32O76Si14", "method": "Quenched from the melt with the learned potential PET-MAD, which also gave the vibrations, and relaxed with its cell in r²SCAN (our DFT code). The gap with vibrations is from one snapshot, so its difference from the gap at rest is noisy. A gap is at Γ. It passes over one filled level for every 20 anions, and up to as many empty ones that are spread over fewer than ten atoms. The optical permittivity is from r²SCAN in VASP.", "check_against_measurements": {"summary": "Barriers for holes were compared with 18 photoemission values from three groups, mostly of simple oxides on GaN. A change of insulator within one group's values was 0.63 eV off, against 1.03 eV for predicting no change, but among the metal oxides alone it was hardly better than predicting no change. Barriers for electrons failed the same check (1.6 eV off, no better than no change), and oxynitrides, the interface's own dipole and the other properties are unchecked.", "properties": {"barrier for holes": {"bar": "missed, with an error in a change of 0.63 eV, where 0.5 was allowed and predicting no change gives 1.03", "least_change_taken_as_resolved": "0.65 eV"}}, "failed": {"barrier for electrons": "an error in a change of 1.63 eV, against a bar of 0.50 and 1.60 for predicting no change"}}, "known_limit": "Against 12 measured cases on GaN and SiC, ten of this method's conduction edges were within about 0.8 eV, as often high as low. MgO's was about 3 eV too low, and that of an oxide of Al and Ti 1.5 eV too high. So a change in the barrier for electrons between insulators was no better than predicting none.", "caveats": ["By our own rule, a cell is partly crystallised if its cations' strongest Bragg peak is over half a perfect crystal's. Glassy ones have 0.15 to 0.4 of it, and some lie between.", "The hybrid's gaps of these glasses can miss those of real films by about 2 eV either way. Silica's is 9.9 eV against a measured 8.9 (Afanas'ev and Stesmans, 2000), and MgO's barriers on GaN are 2.3 eV for holes and 0.1 for electrons, against a measured 1.2 and 2.8 (Supardan and colleagues, 2019)."], "quench_ps": 13.8, "partly_crystallised": false, "density_g_cm3": 1.811, "optical_permittivity_zz": 2.035, "gap_ev": {"r2scan": 5.948, "hse06": 6.965, "dielectric_dependent_pbe0": 10.117, "dielectric_dependent_pbe0_with_vibrations": 9.376}, "cations": {"B": {"anions_around": 3.031, "median_bond_angstrom": 1.364}, "Si": {"anions_around": 4.0, "median_bond_angstrom": 1.616}}, "largest_force_left_ev_angstrom": 0.038, "structure_from_learned_potential": {"lattice_angstrom": [[12.022, 0.0, 0.0], [0.0, 12.022, 0.0], [0.0, 0.0, 12.022]], "sites_fractional": [["B", 0.0123, 0.1738, 0.8527], ["O", 0.5903, 0.8301, 0.7584], ["O", 0.0741, 0.4017, 0.4528], ["O", 0.0317, 0.0695, 0.5454], ["Si", 0.6794, 0.137, 0.8048], ["B", 0.369, 0.8313, 0.8885], ["O", 0.2, 0.5682, 0.5564], ["Si", 0.0509, 0.3844, 0.7845], ["B", 0.5138, 0.5899, 0.3011], ["B", 0.8768, 0.6826, 0.3087], ["Si", 0.7391, 0.8429, 0.0813], ["O", 0.5909, 0.5353, 0.5917], ["O", 0.2085, 0.0772, 0.9995], ["O", 0.2797, 0.5951, 0.3827], ["O", 0.5862, 0.1379, 0.7087], ["B", 0.3724, 0.3517, 0.6011], ["B", 0.7701, 0.0118, 0.4464], ["O", 0.7338, 0.259, 0.8165], ["B", 0.6949, 0.677, 0.2286], ["Si", 0.1526, 0.3551, 0.5498], ["O", 0.0335, 0.5756, 0.0739], ["Si", 0.0824, 0.0555, 0.037], ["O", 0.3811, 0.987, 0.1018], ["O", 0.9177, 0.6369, 0.2138], ["O", 0.339, 0.9402, 0.8932], ["O", 0.9172, 0.2344, 0.575], ["O", 0.8683, 0.883, 0.0762], ["O", 0.0292, 0.4768, 0.2461], ["O", 0.684, 0.9263, 0.1714], ["O", 0.6788, 0.8502, 0.9614], ["O", 0.7726, 0.0438, 0.774], ["O", 0.5162, 0.5361, 0.773], ["O", 0.4067, 0.2549, 0.6477], ["B", 0.1874, 0.5466, 0.6651], ["O", 0.6758, 0.0662, 0.4784], ["O", 0.2042, 0.4411, 0.0576], ["O", 0.1402, 0.433, 0.677], ["O", 0.2037, 0.6301, 0.9476], ["O", 0.8504, 0.9993, 0.5248], ["B", 0.8071, 0.7732, 0.6411], ["Si", 0.5925, 0.781, 0.8839], ["O", 0.3473, 0.6956, 0.544], ["O", 0.6587, 0.0975, 0.2575], ["Si", 0.1263, 0.5276, 0.9907], ["B", 0.8846, 0.0376, 0.7729], ["B", 0.9932, 0.5622, 0.179], ["O", 0.2991, 0.7598, 0.8324], ["B", 0.901, 0.8351, 0.8128], ["B", 0.3174, 0.5318, 0.2957], ["Si", 0.1049, 0.1996, 0.2408], ["O", 0.8663, 0.4165, 0.379], ["O", 0.9372, 0.3816, 0.7152], ["O", 0.5111, 0.7965, 0.5807], ["O", 0.4409, 0.0381, 0.5916], ["B", 0.5915, 0.5288, 0.4778], ["O", 0.7841, 0.349, 0.0149], ["O", 0.5436, 0.1735, 0.1178], ["B", 0.2511, 0.0749, 0.3596], ["B", 0.5567, 0.1102, 0.2085], ["O", 0.0511, 0.9253, 0.0208], ["O", 0.6827, 0.4679, 0.8544], ["O", 0.7301, 0.2478, 0.4191], ["O", 0.938, 0.7996, 0.9136], ["B", 0.6009, 0.8042, 0.6488], ["B", 0.9449, 0.7887, 0.4768], ["O", 0.3032, 0.0699, 0.4589], ["B", 0.963, 0.9845, 0.5162], ["B", 0.2795, 0.6232, 0.4918], ["O", 0.7245, 0.7184, 0.1276], ["O", 0.8295, 0.7715, 0.7529], ["O", 0.2832, 0.3535, 0.5276], ["O", 0.2073, 0.6087, 0.7523], ["Si", 0.4959, 0.1593, 0.6138], ["O", 0.6302, 0.6528, 0.8848], ["Si", 0.3356, 0.0381, 0.9853], ["O", 0.6204, 0.1001, 0.9209], ["B", 0.6113, 0.5519, 0.838], ["B", 0.8829, 0.3308, 0.6281], ["O", 0.0657, 0.4746, 0.8806], ["Si", 0.7615, 0.3741, 0.4522], ["O", 0.0055, 0.8862, 0.4798], ["O", 0.1123, 0.2368, 0.5961], ["O", 0.6611, 0.4579, 0.4239], ["B", 0.0164, 0.1774, 0.5758], ["O", 0.5943, 0.6265, 0.2327], ["B", 0.214, 0.3935, 0.1608], ["B", 0.6541, 0.1763, 0.4641], ["O", 0.4683, 0.0609, 0.2622], ["B", 0.2389, 0.6669, 0.8468], ["O", 0.4086, 0.1457, 0.9502], ["B", 0.4055, 0.7936, 0.5432], ["O", 0.4155, 0.4532, 0.625], ["O", 0.9502, 0.7254, 0.3832], ["O", 0.0039, 0.1275, 0.9548], ["O", 0.7633, 0.688, 0.3203], ["B", 0.954, 0.8688, 0.0038], ["O", 0.7813, 0.9684, 0.3413], ["O", 0.521, 0.5915, 0.4156], ["B", 0.3679, 0.9968, 0.5159], ["O", 0.951, 0.1321, 0.7672], ["O", 0.9377, 0.9378, 0.7749], ["O", 0.1839, 0.2843, 0.172], ["O", 0.0619, 0.1001, 0.1622], ["Si", 0.9922, 0.3914, 0.3432], ["O", 0.1691, 0.1519, 0.3495], ["O", 0.2788, 0.0121, 0.2677], ["O", 0.0011, 0.2674, 0.2934], ["B", 0.7099, 0.997, 0.2561], ["O", 0.0806, 0.2643, 0.8337], ["O", 0.3527, 0.8851, 0.5014], ["B", 0.5094, 0.5065, 0.6651], ["O", 0.794, 0.3841, 0.5835], ["O", 0.8922, 0.7521, 0.5695], ["O", 0.7025, 0.7861, 0.5994], ["Si", 0.6981, 0.3484, 0.9174], ["O", 0.567, 0.3088, 0.9478], ["Si", 0.5343, 0.1843, 0.9845], ["B", 0.3761, 0.0198, 0.21], ["O", 0.4199, 0.5505, 0.251], ["O", 0.5549, 0.215, 0.5044], ["O", 0.4668, 0.7941, 0.9316], ["O", 0.2538, 0.4493, 0.2516]]}, "structure_after_r2scan": {"lattice_angstrom": [[13.137, -0.843, -0.339], [-0.843, 11.87, -0.148], [-0.339, -0.148, 11.561]], "sites_fractional": [["B", 0.0056, 0.1803, 0.8657], ["O", 0.6045, 0.8436, 0.7506], ["O", 0.0959, 0.3975, 0.4553], ["O", 0.0222, 0.0504, 0.5385], ["Si", 0.6508, 0.2004, 0.849], ["B", 0.383, 0.8613, 0.8843], ["O", 0.2417, 0.559, 0.5637], ["Si", 0.0806, 0.3807, 0.7809], ["B", 0.5322, 0.5506, 0.261], ["B", 0.868, 0.6322, 0.2627], ["Si", 0.7325, 0.8107, 0.0771], ["O", 0.6197, 0.496, 0.5624], ["O", 0.1944, 0.0527, 0.0011], ["O", 0.3352, 0.6048, 0.3951], ["O", 0.5897, 0.214, 0.7262], ["B", 0.3916, 0.371, 0.568], ["B", 0.7634, 0.9956, 0.4654], ["O", 0.6931, 0.3234, 0.9085], ["B", 0.6978, 0.5848, 0.1452], ["Si", 0.172, 0.3438, 0.5448], ["O", 0.0749, 0.5811, 0.0768], ["Si", 0.0787, 0.0393, 0.0403], ["O", 0.3455, 0.9655, 0.1181], ["O", 0.9311, 0.5978, 0.1805], ["O", 0.3202, 0.9419, 0.8958], ["O", 0.9415, 0.2188, 0.5683], ["O", 0.8534, 0.8695, 0.0856], ["O", 0.0512, 0.4752, 0.2464], ["O", 0.6791, 0.86, 0.1868], ["O", 0.6785, 0.8608, 0.9624], ["O", 0.7374, 0.1207, 0.826], ["O", 0.5537, 0.5857, 0.7188], ["O", 0.4427, 0.2851, 0.5981], ["B", 0.2352, 0.5303, 0.6742], ["O", 0.6883, 0.0556, 0.5017], ["O", 0.2252, 0.4553, 0.0657], ["O", 0.1729, 0.418, 0.6799], ["O", 0.2348, 0.649, 0.9547], ["O", 0.8454, 0.9885, 0.5404], ["B", 0.7724, 0.779, 0.5987], ["Si", 0.5783, 0.814, 0.8815], ["O", 0.3594, 0.7227, 0.564], ["O", 0.6268, 0.0253, 0.2686], ["Si", 0.1591, 0.5396, 0.9972], ["B", 0.83, 0.0882, 0.8101], ["B", 0.0173, 0.5523, 0.1703], ["O", 0.3438, 0.7599, 0.8293], ["B", 0.8485, 0.8656, 0.7986], ["B", 0.3431, 0.5324, 0.3027], ["Si", 0.119, 0.1982, 0.2453], ["O", 0.8991, 0.3919, 0.3708], ["O", 0.9784, 0.3828, 0.7012], ["O", 0.5112, 0.852, 0.5709], ["O", 0.455, 0.0688, 0.6001], ["B", 0.6318, 0.4852, 0.4446], ["O", 0.7058, 0.4768, 0.0829], ["O", 0.5324, 0.1418, 0.1574], ["B", 0.2561, 0.0948, 0.3757], ["B", 0.5361, 0.0581, 0.2341], ["O", 0.0227, 0.9114, 0.0237], ["O", 0.5786, 0.4865, 0.8899], ["O", 0.7504, 0.2225, 0.4049], ["O", 0.8906, 0.8209, 0.8937], ["B", 0.5961, 0.8303, 0.6341], ["B", 0.8959, 0.7649, 0.4419], ["O", 0.3105, 0.0944, 0.4782], ["B", 0.9412, 0.9659, 0.5134], ["B", 0.315, 0.6292, 0.5049], ["O", 0.7219, 0.6774, 0.066], ["O", 0.8224, 0.7947, 0.7047], ["O", 0.291, 0.3499, 0.5245], ["O", 0.2739, 0.5754, 0.7743], ["Si", 0.5215, 0.1936, 0.6074], ["O", 0.548, 0.6793, 0.8968], ["Si", 0.3112, 0.0291, 0.0026], ["O", 0.5722, 0.1343, 0.9358], ["B", 0.5619, 0.5828, 0.8375], ["B", 0.918, 0.3184, 0.6172], ["O", 0.1004, 0.4776, 0.8791], ["Si", 0.796, 0.3537, 0.4386], ["O", 0.9603, 0.8665, 0.4667], ["O", 0.1222, 0.2221, 0.5858], ["O", 0.7118, 0.4348, 0.409], ["B", 0.0257, 0.1626, 0.565], ["O", 0.5911, 0.5826, 0.1761], ["B", 0.2256, 0.3983, 0.1673], ["B", 0.6771, 0.1618, 0.4671], ["O", 0.4492, 0.0155, 0.289], ["B", 0.2842, 0.6649, 0.8549], ["O", 0.3849, 0.149, 0.9966], ["B", 0.4095, 0.8288, 0.5489], ["O", 0.4367, 0.4804, 0.5846], ["O", 0.9199, 0.6994, 0.3527], ["O", 0.0147, 0.1176, 0.9597], ["O", 0.7665, 0.608, 0.2502], ["B", 0.9214, 0.8674, 0.0018], ["O", 0.7605, 0.9423, 0.3597], ["O", 0.5604, 0.5224, 0.3727], ["B", 0.3737, 0.024, 0.5279], ["O", 0.914, 0.1719, 0.8039], ["O", 0.8426, 0.9789, 0.7948], ["O", 0.1855, 0.2859, 0.164], ["O", 0.0753, 0.0843, 0.1724], ["Si", 0.0151, 0.3824, 0.3404], ["O", 0.1865, 0.1701, 0.361], ["O", 0.2694, 0.0274, 0.2814], ["O", 0.0231, 0.2565, 0.2891], ["B", 0.6875, 0.9416, 0.2702], ["O", 0.0868, 0.2583, 0.8342], ["O", 0.3507, 0.9093, 0.5119], ["B", 0.5386, 0.5188, 0.6217], ["O", 0.8327, 0.3603, 0.5762], ["O", 0.8174, 0.7306, 0.5097], ["O", 0.6745, 0.8013, 0.5722], ["Si", 0.6314, 0.4097, 0.9845], ["O", 0.5346, 0.325, 0.0343], ["Si", 0.5061, 0.1891, 0.0313], ["B", 0.3547, 0.0019, 0.2313], ["O", 0.4264, 0.5428, 0.2394], ["O", 0.5945, 0.2116, 0.4988], ["O", 0.4837, 0.8801, 0.9189], ["O", 0.2629, 0.4494, 0.2706]]}, "run_times": ["r²SCAN and HSE06 on the channel's crystal in our DFT code (8 atoms): 8 s on 16 vCPUs (Intel Xeon).", "melt, quench and vibrations of the glass with PET-MAD, 6 runs (122 atoms): 3,796 to 4,009 s each on 4 vCPUs (AMD EPYC).", "r²SCAN relaxation of the glass in our DFT code, 6 runs (122 atoms): 417 to 1,192 s each on 16 vCPUs (AMD EPYC, Intel Xeon).", "levels of the glass in our DFT code, once with HSE06 and twice with dielectric-dependent PBE0, 6 runs (122 atoms): 204 to 392 s each on 16 vCPUs (AMD EPYC).", "melt and quench of the insulator on the channel with PET-MAD, 10 runs (294 atoms): 834 to 2,207 s each on 16 vCPUs (AMD EPYC, Intel Xeon).", "r²SCAN relaxation of the stack in our DFT code, 10 runs (390 atoms): 211 to 672 s each on 16 vCPUs (AMD EPYC, Intel Xeon)."]}